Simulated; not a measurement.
{"material": "amorphous SiO₂/largely crystalline HfO₂ with an oxide layer of 50% Gd and 50% La", "family": "dipole layers between amorphous silica and largely crystalline hafnia", "design": {"dopant": "La", "codopant": "Gd", "share": 50}, "added_cations_1e14_per_cm2": {"Gd": 3.63, "La": 3.63}, "method": "Learned potentials made this structure. NEP89 quenched the two films, and PET-MAD relaxed them, and then, with every mass set to 25 u, melted the middle of the stack at 5000 K, held it at 3200 K for 4.5 ps, cooled it to 1400 K in 9 ps and then to 100 K, and relaxed it. r²SCAN in VASP at 420 eV (PAW, Γ point, dipole correction) then relaxed it for up to 12 steps, towards 0.12 eV/Å. Atoms tagged 0 stayed where the potentials put them, and those tagged 2 moved as one body. A threshold shift is the vacuum step of a blank, which is the same stack with a layer of HfO₂, less this stack's. The learned potential is poor for open 4f shells, so it melted Y in place of Gd, and only the DFT relaxation tells the two apart. There Gd is trivalent, with its 4f electrons held in the core, so their levels are left out of the gap. Our DFT code has no PAW file of Eu, Gd or Yb with 4f in the core, so VASP calculated these cells. The undoped ones are our DFT code's.", "check_against_measurements": "This method missed its check: for six elements, differences between mean shifts were 0.32 V off, where 0.25 was allowed and predicting no change gives 0.44. That supports a large change's direction, and not its size. The other quantities are unchecked. Measured with Gd alone, in other stacks: about −0.35 V from a cap of unknown dose, though +0.11 V without the gate's silicon overlayer (Caraveo-Frescas et al., Applied Physics Letters, 2012).", "limits": "There is no silicon channel, gate metal or fixed charge, and the layer was put at the interface by hand. The potentials have no explicit long-range electrostatics. PET-MAD's energies favour large dipoles more than r²SCAN's do, so it probably exaggerates differences between layers. The slab's free faces can set its gap. The melt's height is fixed by an assumed volume for each oxide, which the added thickness mostly repeats.", "note": "This is one small glass. Its step scatters from glass to glass by 0.6 to 1.2 V, depending on the layer, so only the mean of many is a prediction. A state's shares are of its weight inside VASP's PAW spheres, and another division would give other shares.", "zero_of_the_shifts": "The blank only adds HfO₂ to HfO₂, which should shift nothing, yet its vacuum step lies 0.26 ± 0.05 V from that of the stack with no layer, for an unknown cause. So the zero of these shifts is unsure by about that much, and those from the blank were mostly more negative than the measured ones.", "threshold_shift_of_all_cells_V": {"mean": -0.617, "standard_error": 0.077, "cells": 128, "mean_from_the_stack_with_no_layer": -0.352}, "r2SCAN": {"vacuum_step_hafnia_less_silica_eV": -0.282, "slab_gap_eV": 4.244, "highest_filled_state_shares": {"O": 0.88, "Si": 0.0, "Hf": 0.02, "Gd": 0.02, "La": 0.08}, "lowest_empty_state_shares": {"O": 0.2, "Si": 0.07, "Hf": 0.07, "Gd": 0.12, "La": 0.54}, "threshold_shift_V": -1.559, "largest_force_left_eV_per_angstrom": 0.123, "dopants": {"Gd": {"effective_coordination_number": 5.65, "oxygen_bond_angstrom": 2.289, "share_of_its_oxygens_on_Si": 0.39, "share_of_its_oxygens_on_Hf": 0.56}, "La": {"effective_coordination_number": 4.52, "oxygen_bond_angstrom": 2.371, "share_of_its_oxygens_on_Si": 0.31, "share_of_its_oxygens_on_Hf": 0.56}}, "Si_O_Si_bridges": 44, "oxygens_on_one_Si": 8, "O_O_bonds": 0}, "structure_from_the_learned_potentials": {"cell_angstrom": [10.5, 10.5, 30.0], "elements": "O Si O Si O O Si Si O Si O Si O O O O Si O O O O Si Si O O O Si O O O O O Si O O O O Si O O O O Si O O Si Si Si O O O Si O O Si O O O O O O Si Si O O O O O Si Si Si Si O Hf O O Hf O O O Hf Hf O O O Hf O Hf O Hf O O Hf O O O O Hf O O O O O Hf Hf O O Hf Hf O O Hf Hf O Hf O O Hf O O O O O O O O Hf O Hf O Hf O O O O O O Hf O O O Hf Hf Hf O Gd O La La O Gd O La Gd O O O O O O La Gd O O", "tags": "00111000011111000101011110011001010101110110101111110011011000000000001111222222211212111121222212111111212122222222212111122221112212121111211111111111111111111111", "positions_angstrom": [[10.264, 2.8, 5.691], [2.263, 7.018, 7.235], [5.095, 5.201, 12.542], [6.778, 0.193, 12.482], [3.396, 6.576, 11.226], [3.798, 2.827, 8.48], [10.419, 5.594, 7.731], [8.931, 3.667, 6.2], [3.517, 6.931, 6.232], [6.406, 5.182, 11.618], [4.422, 1.18, 10.304], [3.528, 2.519, 10.041], [6.915, 3.691, 11.205], [4.124, 8.971, 10.2], [2.628, 7.058, 8.816], [5.298, 7.05, 8.056], [6.586, 6.3, 8.648], [7.718, 9.509, 13.051], [7.691, 7.498, 8.713], [9.227, 6.432, 10.837], [1.378, 5.684, 7.052], [7.978, 9.1, 14.603], [3.857, 0.488, 13.974], [9.067, 2.444, 10.165], [0.73, 0.143, 11.453], [4.754, 1.205, 6.539], [3.985, 2.627, 6.876], [6.388, 10.169, 11.005], [9.628, 9.11, 14.872], [5.816, 10.239, 8.509], [1.142, 0.468, 6.321], [4.052, 1.294, 15.383], [9.658, 3.0, 8.761], [3.028, 1.132, 12.721], [2.437, 2.69, 6.327], [0.754, 2.292, 13.051], [10.167, 6.987, 8.507], [9.066, 5.679, 12.279], [3.854, 3.921, 10.783], [5.396, 0.315, 13.356], [7.506, 3.908, 5.413], [1.63, 8.39, 10.845], [5.141, 10.254, 10.006], [3.308, 9.922, 7.631], [9.237, 3.999, 12.278], [5.055, 7.336, 6.469], [0.616, 9.55, 10.241], [9.097, 7.485, 9.599], [6.242, 5.905, 10.177], [7.736, 1.548, 12.346], [9.604, 8.932, 10.161], [3.61, 5.096, 11.893], [1.452, 8.335, 6.727], [1.031, 9.946, 8.728], [3.028, 7.761, 10.217], [2.029, 2.17, 10.565], [5.306, 8.948, 6.245], [4.055, 5.787, 16.008], [7.496, 5.9, 12.579], [5.923, 6.235, 5.603], [10.247, 4.506, 8.913], [1.723, 9.815, 7.306], [6.281, 4.722, 6.175], [6.855, 5.044, 7.664], [4.933, 3.802, 6.246], [8.547, 2.899, 7.582], [9.44, 5.187, 6.509], [0.447, 2.175, 8.176], [0.943, 2.064, 6.606], [4.836, 10.209, 7.204], [1.605, 1.472, 11.988], [8.262, 2.856, 11.527], [0.692, 9.407, 17.272], [0.677, 9.044, 19.274], [0.718, 6.342, 24.523], [0.712, 8.784, 24.585], [9.467, 2.396, 24.162], [2.463, 6.391, 22.564], [4.213, 6.341, 24.522], [2.464, 1.144, 22.581], [2.463, 7.637, 24.154], [2.401, 1.282, 20.407], [7.777, 5.438, 16.541], [9.464, 9.116, 22.772], [3.561, 7.2, 18.394], [5.966, 2.396, 24.162], [2.37, 10.378, 18.972], [6.002, 1.243, 20.368], [2.377, 8.298, 20.306], [2.365, 6.344, 20.226], [5.961, 6.395, 22.564], [0.726, 10.484, 20.966], [0.716, 4.979, 23.046], [2.464, 3.862, 22.765], [7.715, 8.784, 24.587], [0.715, 3.541, 24.581], [7.761, 2.34, 20.222], [9.464, 7.64, 24.155], [5.653, 5.064, 18.685], [4.164, 5.316, 20.779], [0.706, 6.954, 18.769], [0.508, 1.794, 16.899], [4.224, 10.454, 20.833], [9.524, 6.113, 20.196], [4.214, 10.231, 23.063], [9.424, 10.469, 19.027], [9.467, 6.392, 22.568], [0.915, 3.383, 18.051], [7.716, 10.232, 23.065], [5.966, 3.867, 22.767], [7.716, 1.099, 24.54], [2.465, 2.394, 24.163], [0.714, 10.231, 23.063], [9.468, 3.862, 22.763], [7.718, 4.978, 23.044], [0.718, 1.097, 24.539], [4.212, 8.782, 24.583], [9.436, 1.278, 20.522], [4.216, 1.096, 24.538], [0.6, 2.366, 19.962], [4.145, 2.503, 20.726], [1.184, 4.521, 16.313], [8.237, 8.762, 17.499], [5.966, 9.12, 22.775], [7.718, 3.541, 24.577], [5.965, 1.148, 22.581], [5.964, 7.638, 24.154], [7.756, 6.77, 19.107], [7.758, 8.911, 19.401], [6.182, 10.334, 18.91], [4.214, 4.978, 23.046], [2.463, 9.117, 22.772], [7.788, 5.144, 20.949], [9.465, 1.143, 22.582], [9.525, 8.16, 20.258], [7.713, 6.344, 24.518], [2.748, 2.346, 18.441], [4.16, 3.705, 19.164], [0.761, 5.347, 20.952], [2.447, 4.843, 18.666], [4.214, 3.539, 24.579], [2.442, 6.162, 16.936], [4.111, 9.078, 19.183], [6.122, 6.145, 20.344], [10.15, 6.121, 13.383], [5.886, 0.773, 16.824], [2.86, 9.744, 14.425], [9.459, 6.991, 16.575], [1.108, 8.328, 13.774], [7.682, 10.383, 20.989], [0.812, 4.19, 14.038], [4.261, 9.713, 17.29], [5.965, 6.763, 16.638], [9.314, 0.216, 16.78], [7.846, 1.81, 17.07], [7.358, 10.299, 15.493], [5.542, 2.359, 18.535], [2.448, 4.857, 12.947], [5.781, 8.062, 19.965], [9.837, 4.585, 18.691], [7.672, 3.741, 18.136], [2.372, 0.364, 16.797], [7.475, 7.649, 15.044], [1.304, 7.146, 15.596]]}, "structure_after_r2SCAN": {"cell_angstrom": [10.5, 10.5, 30.0], "elements": "O Si O Si O O Si Si O Si O Si O O O O Si O O O O Si Si O O O Si O O O O O Si O O O O Si O O O O Si O O Si Si Si O O O Si O O Si O O O O O O Si Si O O O O O Si Si Si Si O Hf O O Hf O O O Hf Hf O O O Hf O Hf O Hf O O Hf O O O O Hf O O O O O Hf Hf O O Hf Hf O O Hf Hf O Hf O O Hf O O O O O O O O Hf O Hf O Hf O O O O O O Hf O O O Hf Hf Hf O Gd O La La O Gd O La Gd O O O O O O La Gd O O", "tags": "00111000011111000101011110011001010101110110101111110011011000000000001111222222211212111121222212111111212122222222212111122221112212121111211111111111111111111111", "positions_angstrom": [[10.264, 2.8, 5.691], [2.263, 7.018, 7.235], [5.126, 5.165, 12.527], [7.017, 0.02, 12.334], [3.505, 6.638, 11.211], [3.798, 2.827, 8.48], [10.419, 5.594, 7.731], [8.931, 3.667, 6.2], [3.517, 6.931, 6.232], [6.438, 5.096, 11.606], [4.545, 1.224, 10.314], [3.593, 2.519, 10.042], [6.914, 3.584, 11.229], [4.142, 9.019, 10.202], [2.628, 7.058, 8.816], [5.298, 7.05, 8.056], [6.586, 6.3, 8.648], [7.971, 9.271, 12.712], [7.691, 7.498, 8.713], [9.226, 6.401, 10.827], [1.378, 5.684, 7.052], [8.338, 8.918, 14.261], [4.114, 0.312, 13.775], [9.058, 2.395, 10.122], [0.781, 0.128, 11.42], [4.754, 1.205, 6.539], [3.985, 2.627, 6.876], [6.546, 10.129, 10.847], [9.991, 8.876, 14.47], [5.816, 10.239, 8.509], [1.142, 0.468, 6.321], [4.385, 1.173, 15.126], [9.658, 3.0, 8.761], [3.167, 0.952, 12.603], [2.437, 2.69, 6.327], [0.93, 2.21, 13.069], [10.167, 6.987, 8.507], [9.106, 5.601, 12.254], [3.882, 3.947, 10.744], [5.617, 0.057, 13.172], [7.506, 3.908, 5.413], [1.656, 8.369, 10.81], [5.2, 10.274, 10.008], [3.308, 9.922, 7.631], [9.287, 3.925, 12.206], [5.055, 7.336, 6.469], [0.622, 9.533, 10.236], [9.096, 7.476, 9.609], [6.282, 5.836, 10.165], [7.878, 1.435, 12.311], [9.619, 8.914, 10.163], [3.659, 5.128, 11.841], [1.452, 8.335, 6.727], [1.031, 9.946, 8.728], [3.074, 7.788, 10.188], [2.107, 2.13, 10.559], [5.306, 8.948, 6.245], [4.322, 5.578, 15.645], [7.535, 5.781, 12.572], [5.923, 6.235, 5.603], [10.247, 4.506, 8.913], [1.723, 9.815, 7.306], [6.281, 4.722, 6.175], [6.855, 5.044, 7.664], [4.933, 3.802, 6.246], [8.547, 2.899, 7.582], [9.44, 5.187, 6.509], [0.447, 2.175, 8.176], [0.943, 2.064, 6.606], [4.836, 10.209, 7.204], [1.72, 1.387, 11.967], [8.296, 2.782, 11.508], [1.19, 9.134, 16.913], [1.218, 8.772, 18.902], [1.28, 6.067, 24.123], [1.274, 8.509, 24.184], [10.029, 2.121, 23.762], [3.025, 6.116, 22.164], [4.775, 6.066, 24.121], [3.026, 0.869, 22.18], [3.025, 7.362, 23.753], [2.961, 0.994, 20.059], [8.178, 5.154, 16.119], [10.026, 8.841, 22.371], [4.115, 6.936, 18.031], [6.528, 2.121, 23.762], [2.914, 10.091, 18.628], [6.551, 0.988, 20.0], [2.933, 8.025, 19.939], [2.931, 6.083, 19.904], [6.523, 6.12, 22.163], [1.272, 10.193, 20.58], [1.279, 4.704, 22.646], [3.026, 3.587, 22.365], [8.277, 8.509, 24.186], [1.277, 3.266, 24.181], [8.308, 2.054, 19.863], [10.026, 7.365, 23.754], [6.155, 4.822, 18.317], [4.733, 5.049, 20.418], [1.32, 6.689, 18.381], [0.99, 1.597, 16.668], [4.772, 10.186, 20.454], [10.06, 5.845, 19.842], [4.776, 9.955, 22.662], [9.97, 10.196, 18.656], [10.029, 6.117, 22.167], [1.434, 3.13, 17.846], [8.278, 9.957, 22.664], [6.528, 3.591, 22.367], [8.278, 0.824, 24.139], [3.027, 2.119, 23.762], [1.276, 9.956, 22.663], [10.03, 3.587, 22.363], [8.28, 4.703, 22.644], [1.28, 0.822, 24.139], [4.775, 8.507, 24.182], [9.973, 0.991, 20.146], [4.778, 0.821, 24.138], [1.145, 2.096, 19.696], [4.701, 2.236, 20.398], [1.586, 4.288, 16.151], [8.667, 8.622, 17.109], [6.528, 8.845, 22.375], [8.28, 3.266, 24.177], [6.527, 0.873, 22.18], [6.526, 7.363, 23.753], [8.309, 6.534, 18.711], [8.283, 8.673, 19.016], [6.71, 10.098, 18.551], [4.776, 4.703, 22.646], [3.026, 8.842, 22.371], [8.321, 4.901, 20.55], [10.028, 0.868, 22.181], [10.075, 7.883, 19.824], [8.275, 6.068, 24.117], [3.27, 2.081, 18.172], [4.688, 3.442, 18.851], [1.31, 5.102, 20.574], [2.985, 4.574, 18.368], [4.776, 3.264, 24.178], [2.768, 5.944, 16.703], [4.642, 8.808, 18.812], [6.665, 5.908, 19.956], [10.194, 6.026, 13.351], [6.349, 0.572, 16.469], [3.193, 9.536, 14.258], [9.741, 6.779, 16.227], [1.498, 8.039, 13.55], [8.241, 10.099, 20.604], [0.917, 4.138, 14.035], [4.794, 9.428, 16.926], [6.234, 6.46, 16.252], [9.807, 0.035, 16.384], [8.353, 1.613, 16.754], [7.827, 10.218, 15.064], [6.07, 2.125, 18.216], [2.447, 4.951, 12.84], [6.319, 7.807, 19.572], [10.33, 4.321, 18.412], [8.175, 3.528, 17.805], [2.826, 0.147, 16.494], [7.753, 7.525, 14.775], [1.577, 6.77, 15.301]]}, "run_times": ["melt and quench of 2 cells with the learned potential PET-MAD, 64 runs (164 atoms): 2,233 to 5,214 s each on 4 vCPUs (AMD EPYC, Intel Xeon).", "r²SCAN relaxation in VASP, 128 runs (164 atoms): 1,324 to 6,794 s each on 16 vCPUs (AMD EPYC, Intel Xeon).", "HSE06 single point in VASP, 4 runs (164 atoms): 1,535 to 2,508 s each on 16 vCPUs (AMD EPYC)."]}